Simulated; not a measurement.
{"formula": "Mg2Ge", "space_group": "Fm-3m", "property": "the elastic constants, and the bulk, shear and Young's moduli", "method": {"name": "small strains, starting from the crystal as relaxed in revPBE+D3", "program": "our DFT code", "run_in": "revPBE+D3", "as_run": ["Our DFT code strained the relaxed crystal, in revPBE+D3."], "in_general": "The cell is strained slightly along each independent direction, its atoms are relaxed, and the elastic constants are read from the stresses, in the ground state's own method and magnetic order. The moduli are Hill's means for a dense polycrystal at 0 K. They say how a perfect crystal gives at first, and nothing of when it yields or breaks. Our DFT code, VASP or ABINIT gives the forces and stresses, and our own scripts fit the constants to them. Outside our DFT code they also relax the atoms, and they correct VASP's stress for its cutoff."}, "notes": ["Our DFT code strained the relaxed crystal, in revPBE+D3."], "structure": {"cell": {"a": 6.283}, "sites": [["Mg", "8c", 0.25, 0.25, 0.25], ["Ge", "4a", 0, 0, 0]], "relaxed_in": "revPBE+D3", "starting_structure": "a measured one from the Crystallography Open Database"}, "values": {"bulk_modulus_in_GPa": 57, "shear_modulus_in_GPa": 49, "Young's_modulus_in_GPa": 114}, "notes_on_the_results": {"notes": ["Elastic constants in GPa (atoms relaxed under strains of about 1%): C₁₁ = 121, C₁₂ = 24.9, C₄₄ = 49.6.", "A polycrystal, by Hill's mean: bulk modulus 57.0 GPa, shear modulus 49.0 GPa, Young's modulus 114 GPa, Poisson's ratio 0.17."]}, "run_times": {"this_calculation": ["Our DFT code, revPBE+D3 relaxation in a fixed cell for the elastic constants, 2 runs (3 atoms, 17×17×17 k-mesh, 3 steps): 23 to 35 s each on 16 vCPUs (Intel Xeon)."]}}